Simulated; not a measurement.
{"series": "Capture at the levels of Cl_O–Cl_O in α-Al₂O₃", "what_changes": "the charge", "about": "These values are gathered from the members' own records, and the series may have further members that aren't given here. A pair of members is compared in the methods that have both. The methods disagree on it if two put it in opposite orders, each by more than any stated margin, and it's otherwise too close to tell if one is within that margin. Signs are counted likewise. A percentage is null where the mean size is within the margin. Agreement between methods doesn't show that they're right.", "quantities": [{"quantity": "the level above the valence band, in eV", "methods_and_checks": ["DFT, in supercells of 120 to 224 sites, with the screened hybrid HSE06, r²SCAN with 1/ε∞ of exact exchange (DD-r²SCAN), the middle-range hybrid HISS and plain r²SCAN. Each has its own band edges and its own curves, along the line between the two charges' minima. A small v is a vacancy. HSE06's levels passed their lab check, missing 55 measured ones, mostly in Si, Ge and GaN, by 0.13 eV on average (10% of the gap), while HISS's and r²SCAN's failed it. HSE06's differences within a host missed by 0.14 eV, nearly their own mean size, its only three in oxides were about 0.4 eV too shallow, and no gate oxide or silicon nitride was checked."], "members": [{"member": "(+2/+1)", "note": "+1 is never the stable charge.", "HSE06": 7.24, "DD-r²SCAN": 8.38, "HISS": 8.03, "r²SCAN": 6.39}, {"member": "(+1/0)", "note": "+1 is never the stable charge.", "HSE06": 6.89, "DD-r²SCAN": 8.23, "HISS": 7.73, "r²SCAN": 6.27}], "agreement": {"margin": 0.03, "all methods": {"on_each_member's_sign": {"disagree": 0}, "on_each_pair's_order": {"disagree": 0}}, "DD-r²SCAN against HSE06": {"on_each_member's_sign": {"disagree": 0}, "on_each_pair's_order": {"disagree": 0}, "mean_difference": 1.24, "mean_absolute_difference_as_percent_of_the_mean_size": 17.6, "mean_absolute_difference_in_changes_between_members_as_percent_of_their_mean_size": 57.1}, "HISS against HSE06": {"on_each_member's_sign": {"disagree": 0}, "on_each_pair's_order": {"disagree": 0}, "mean_difference": 0.815, "mean_absolute_difference_as_percent_of_the_mean_size": 11.5, "mean_absolute_difference_in_changes_between_members_as_percent_of_their_mean_size": 14.3}, "r²SCAN against HSE06": {"on_each_member's_sign": {"disagree": 0}, "on_each_pair's_order": {"disagree": 0}, "mean_difference": -0.735, "mean_absolute_difference_as_percent_of_the_mean_size": 10.4, "mean_absolute_difference_in_changes_between_members_as_percent_of_their_mean_size": 65.7}}}, {"quantity": "the mean of the two charges' relaxation energies, in eV", "methods_and_checks": ["DFT, in supercells of 120 to 224 sites, with the screened hybrid HSE06, r²SCAN with 1/ε∞ of exact exchange (DD-r²SCAN), the middle-range hybrid HISS and plain r²SCAN. Each has its own band edges and its own curves, along the line between the two charges' minima. A small v is a vacancy. These missed their lab check: 20 in HSE06, mostly in GaN, were too large by 0.17 eV on average (53% of their mean), as an offset and not a factor, though changes within a host were good to 28%."], "members": [{"member": "(+2/+1)", "note": "+1 is never the stable charge. HSE06's, DD-r²SCAN's, HISS's and r²SCAN's rest on an extended curve.", "HSE06": 2.5, "DD-r²SCAN": 2.99, "HISS": 3.02}, {"member": "(+1/0)", "note": "+1 is never the stable charge. r²SCAN's rests on an extended curve.", "HSE06": 1.67, "DD-r²SCAN": 1.88, "HISS": 1.94, "r²SCAN": 1.61}]}, {"quantity": "the classical barrier to capturing an electron, in eV, where the level is in the gap and the curves give one under 2.5", "methods_and_checks": ["DFT, in supercells of 120 to 224 sites, with the screened hybrid HSE06, r²SCAN with 1/ε∞ of exact exchange (DD-r²SCAN), the middle-range hybrid HISS and plain r²SCAN. Each has its own band edges and its own curves, along the line between the two charges' minima. A small v is a vacancy. These missed their lab check: half of 16 in HSE06 were 0.12 to 2.3 eV where the measured activation energy is under 0.09, so a high one doesn't show that the real capture is slow."], "members": [{"member": "(+2/+1)", "note": "+1 is never the stable charge. HSE06's, DD-r²SCAN's, HISS's and r²SCAN's rest on an extended curve."}, {"member": "(+1/0)", "note": "+1 is never the stable charge. DD-r²SCAN's and r²SCAN's rest on an extended curve.", "HSE06": 0.02, "DD-r²SCAN": 0.0, "HISS": 0.0, "r²SCAN": 0.06}]}]}